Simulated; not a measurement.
{"reaction": "BBr3(NMe3) → BBr3 + NMe3", "what": "Loss of NMe3 from tribromo(trimethylamine)boron as a neutral molecule, in the gas", "ligands": {"NMe3": "trimethylamine"}, "about": "Each species is calculated as one uncharged molecule in vacuum, in its lowest form found, whatever its form in a real solid, liquid or vapour. Molecules are chosen to fill series, and some have never been made.", "series": ["Loss of NMe3 from MBr3(NMe3) as a neutral molecule, in the gas", "Loss of L from BBr3L as a neutral molecule, in the gas", "Loss of NMe3 from B(NMe3)Z3 as a neutral molecule, in the gas"], "method": {"program": "The DFT code, in Gaussian basis sets, with all electrons and scalar relativity (X2C).", "structures": "Shapes, conformers and spins were searched with the learned potential OrbMol-v2. The lowest few of each spin were then relaxed in PBE0-D3(BJ), which also gave the harmonic vibrations. That used x2c-TZVPPall on C and H, and the energies' basis on other atoms.", "energies": "Single points on those structures, each with a search for lower electronic states, in x2c-TZVPPall (quadruple zeta from K on) with added diffuse functions, and with no counterpoise correction. Open shells are unrestricted, and so is a singlet where that lowers it. Each species has the spin that is lowest in ωB97M-V, which is the main method. ωB97M(2) is a double hybrid.", "CCSD(T)": "On restricted Hartree–Fock orbitals, in x2c-TZVPPall, plus MP2's change on going to x2c-QZVPPall with added diffuse functions. Hf to Hg instead have cc-pwCVTZ-PP and cc-pwCVQZ-PP, with core potentials. The valence is correlated, with any shells just under it, and the rest is frozen. It isn't extrapolated to a complete basis.", "thermal_terms": "An ideal gas at 1 bar, of rigid rotors with PBE0-D3(BJ)'s unscaled harmonic vibrations. The entropy of modes under about 100 cm⁻¹ is damped by Grimme's formula. Only one conformer counts, so entropies and free energies of floppy molecules are rough. All the methods share these terms, and the spin–orbit shift.", "charges_and_bond_orders": "Intrinsic charges and spin populations come from the DFT code's own form of intrinsic atomic orbitals, and bond orders are Wiberg–Mayer indices in similar orbitals.", "spin_orbit_coupling": "Only degenerate radicals' first-order lowering is counted, from their PBE0 orbitals, or for a free atom from the DFT code's built-in PBE atom."}, "check_against_measurements": "On 25 measured binding enthalpies of neutral ligands (mostly CO on transition metals, and amines and ethers on group 13), ωB97M-V is off by a mean of 13 kJ/mol (12%), and misses the marks that were set beforehand. Its changes between like molecules are 52% off, and 23 of the 27 clear ones have the right sign. The other methods' mean errors are PBE0-D3(BJ) 14% (a miss), r²SCAN-D4 17% (a miss), ωB97M(2) 27% (a miss), CCSD(T) 9.9% on 18. CCSD(T)'s leaves out 2 cases with a free Cu atom or opposed spins, withheld by a rule made after this check showed that such values can be far off.", "check_of_the_search": "Of 139 random reactions that were searched again, with 2.5 times the effort and other random starts, 0 of 263 species and 2 of 32 saddles came out over 4 kJ/mol lower. The largest fall in a barrier was 41 kJ/mol (13%). The reaction enthalpies moved by a mean of 0.1 kJ/mol (0.04%). That leaves out 1 whose repeat hadn't ended.", "products_less_reactants": {"enthalpy_at_298_K_kJ_per_mol": {"ωB97M-V": 139.6, "PBE0-D3(BJ)": 134.8, "r²SCAN-D4": 124.5, "ωB97M(2)": 144.9, "CCSD(T)": 148.0}, "agreement": "The 5 values agree on its sign. They span 24 kJ/mol, or 17% of ωB97M-V's.", "its_parts_kJ_per_mol": {"ωB97M-V electronic energy": 151.6, "spin–orbit shift": 0.0, "PBE0-D3(BJ) zero-point energy": -13.6, "heating to 298 K": 1.6}, "PBE0-D3(BJ)_entropy_at_298_K_J_per_mol_K": 185, "ωB97M-V_Gibbs_energy_at_1_bar_kJ_per_mol": {"298 K": 84, "500 K": 46, "700 K": 9}, "D3(BJ)_dispersion's_part_of_PBE0's_value_kJ_per_mol": 27.4}, "the_broken_bond_in_PBE0-D3(BJ)": {"ligand": "NMe3", "distances_Å": {"B–N": 1.637}, "bond_order": 0.73, "relaxed_force_constant_N_per_m": 194, "ligand's_intrinsic_charge_e": 0.5, "ligand's_Bader_charge_e": 0.07, "electronic_energy_to_part_the_unrelaxed_fragments_kJ_per_mol": 286, "their_relaxation_afterwards_kJ_per_mol": {"the rest": -126, "the ligand": -13}}, "ceilings_on_the_rate": {"method": "A rough ceiling, as no path was searched: the equilibrium constant, times the rate at which the two products would rejoin if every collision of hard spheres 5 Å across did so, and at most kT/h. A barrier to rejoining, a change of spin or the need to line up makes the real rate lower, perhaps by powers of ten. It's the forward rate alone, in the high-pressure limit, so a small molecule at a reactor's pressure can be far slower, and a surface far faster. The rates aren't checked against measurements, and an error of 10 kJ/mol changes one 8-fold at 300 °C. The methods share their entropies, whose error can be tenfold too, and isn't in the spread.", "200 °C": {"log10_of_the_rate_per_s": {"ωB97M-V": 4.1, "PBE0-D3(BJ)": 4.6, "r²SCAN-D4": 5.7, "ωB97M(2)": 3.5, "CCSD(T)": 3.1}, "spread_across_methods_in_powers_of_ten": 2.6, "in_ωB97M-V": {"set_by": "the products' parting", "ΔH_kJ_per_mol": 137, "log10_of_the_prefactor_of_exp(−ΔH/RT)_per_s": 19.2}}, "300 °C": {"log10_of_the_rate_per_s": {"ωB97M-V": 6.7, "PBE0-D3(BJ)": 7.1, "r²SCAN-D4": 8.1, "ωB97M(2)": 6.2, "CCSD(T)": 5.9}, "spread_across_methods_in_powers_of_ten": 2.1, "in_ωB97M-V": {"set_by": "the products' parting", "ΔH_kJ_per_mol": 136, "log10_of_the_prefactor_of_exp(−ΔH/RT)_per_s": 19.1}}, "400 °C": {"log10_of_the_rate_per_s": {"ωB97M-V": 8.6, "PBE0-D3(BJ)": 8.9, "r²SCAN-D4": 9.7, "ωB97M(2)": 8.1, "CCSD(T)": 7.9}, "spread_across_methods_in_powers_of_ten": 1.8, "in_ωB97M-V": {"set_by": "the products' parting", "ΔH_kJ_per_mol": 134, "log10_of_the_prefactor_of_exp(−ΔH/RT)_per_s": 19.0}}}, "species": [{"species": "BBr3(NMe3)", "name": "tribromo(trimethylamine)boron", "formula": "C3H9BBr3N", "spin": "singlet", "starts_relaxed": {"by the learned potential": 32, "by DFT, until clearly higher": 1}, "in_PBE0-D3(BJ)": {"bonds_to_the_centre": [{"ligand": "Br", "count": 3, "distances_Å": {"B–Br": 2.004}, "bond_order": 0.98, "relaxed_force_constant_N_per_m": 183, "ligand's_intrinsic_charge_e": -0.16}, {"ligand": "NMe3", "count": 1, "distances_Å": {"B–N": 1.637}, "bond_order": 0.73, "relaxed_force_constant_N_per_m": 194, "ligand's_intrinsic_charge_e": 0.5}], "angles_degrees": {"Br–B–Br": [110], "Br–B–N": [109]}, "centre's_charge_e": {"intrinsic": -0.01, "Bader": 1.64}, "dipole_moment_D": 6.59, "highest_filled_level_eV": -7.2, "orbital_gap_eV": 6.66, "zero_point_energy_kJ_per_mol": 345.4, "entropy_at_298_K_J_per_mol_K": 426, "strongest_harmonic_infrared_bands_[cm⁻¹,km/mol]": [[711, 384], [855, 56], [1010, 52], [1527, 46], [3082, 60]], "atoms_Å": "B 0.000 0.000 0.000; Br 0.183 -1.901 -0.606; Br -1.777 0.739 -0.558; Br 1.486 1.113 -0.753; C -0.988 -0.777 2.245; N 0.093 0.039 1.634; C 1.396 -0.500 2.103; C -0.039 1.429 2.139; H -0.887 -1.804 1.907; H -1.949 -0.382 1.928; H -0.892 -0.721 3.329; H 1.414 -0.459 3.192; H 2.197 0.104 1.687; H 1.497 -1.525 1.761; H 0.760 2.034 1.718; H 0.031 1.410 3.226; H -1.000 1.828 1.828"}}, {"species": "BBr3", "name": "boron tribromide", "formula": "BBr3", "spin": "singlet", "starts_relaxed": {"by the learned potential": 16, "by DFT, until clearly higher": 3}, "in_PBE0-D3(BJ)": {"bonds_to_the_centre": [{"ligand": "Br", "count": 3, "distances_Å": {"B–Br": 1.894}, "bond_order": 1.24, "relaxed_force_constant_N_per_m": 291, "ligand's_intrinsic_charge_e": 0.02}], "angles_degrees": {"Br–B–Br": [120]}, "centre's_charge_e": {"intrinsic": -0.05, "Bader": 1.67}, "dipole_moment_D": 0.0, "highest_filled_level_eV": -8.27, "orbital_gap_eV": 6.2, "zero_point_energy_kJ_per_mol": 15.8, "entropy_at_298_K_J_per_mol_K": 324, "strongest_harmonic_infrared_bands_[cm⁻¹,km/mol]": [[834, 570]], "atoms_Å": "B 0.000 0.000 0.000; Br 0.045 -1.893 -0.015; Br -1.156 0.911 1.192; Br 1.111 0.983 -1.178"}}, {"species": "NMe3", "name": "trimethylamine", "formula": "C3H9N", "smiles": "CN(C)C", "spin": "singlet"}], "run_times": ["search over shapes, conformers and spins, with the learned potential OrbMol-v2, 3 runs (4 to 17 atoms): 16 to 69 s each on 4 vCPUs (AMD EPYC).", "PBE0-D3(BJ) relaxations and vibrations, in the DFT code (17 atoms): 383 s on 8 vCPUs (AMD EPYC).", "single points in four functionals, with PBE0's charges and bond orders, in the DFT code (17 atoms): 184 s on 8 vCPUs (AMD EPYC).", "PBE0-D3(BJ) relaxations and vibrations, in the DFT code, 2 runs (4 to 13 atoms): 19 to 361 s each on 4 vCPUs (AMD EPYC).", "single points in four functionals, with PBE0's charges and bond orders, in the DFT code, 2 runs (4 to 13 atoms): 40 to 73 s each on 4 vCPUs (AMD EPYC).", "CCSD(T) in a triple-zeta basis, and MP2 in a quadruple-zeta one, in the DFT code (17 atoms): 25 s on one H200.", "CCSD(T) in a triple-zeta basis, and MP2 in a quadruple-zeta one, in the DFT code, 2 runs (4 to 13 atoms): 22 to 27 s each on 8 vCPUs (AMD EPYC).", "PBE0-D3(BJ) single points of the two unrelaxed fragments, in the DFT code (4 atoms): 13 s on 8 vCPUs (AMD EPYC)."]}